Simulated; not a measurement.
{"formula": "Zn(H2PO2)2", "space_group": "Pmma", "property": "electric field gradients and quadrupole couplings", "method": {"name": "r²SCAN+rVV10", "program": "dft", "known_error": "In our tests on 74 crystals, 83 quadrupole couplings of various elements lay typically 10% from the measured ones, and within 25% four times in five, though small ones can be far off."}, "notes": ["The gradients are for atoms at rest. Vzz is the tensor's principal value of largest size. A coupling is the size of eQVzz/h, for the isotope's tabulated quadrupole moment Q (Stone, IAEA, INDC(NDS)-0833, 2021). A site's number counts its element's sites in the structure's order.", "Our tests had no ²H. Where water or a CH₃, NH₃ or NH₄ group turns, a measured coupling is an average, and can be far smaller.", "The remaining notes are on the crystal's structure and ground state.", "The gap in r²SCAN+rVV10 is typically 20 to 30% too narrow, by our tests."], "caution": "Some of these results are doubtful; see the notes after them.", "values": {"sites": {"Zn": {"Vzz_1e21_V_per_m2": -5.46, "asymmetry": 0.18, "Vzz_axis": "towards a neighbouring O", "isotope": "67Zn", "quadrupole_coupling_size_MHz": 16.1, "highest_NQR_line_MHz": 4.8}, "H1": {"Vzz_1e21_V_per_m2": 1.67, "asymmetry": 0.04, "isotope": "2H", "quadrupole_coupling_size_MHz": 0.115, "highest_NQR_line_MHz": 0.088}, "H2": {"Vzz_1e21_V_per_m2": 1.71, "asymmetry": 0.0, "isotope": "2H", "quadrupole_coupling_size_MHz": 0.118, "highest_NQR_line_MHz": 0.089}, "P1": {"Vzz_1e21_V_per_m2": 0.93, "asymmetry": 0.97}, "P2": {"Vzz_1e21_V_per_m2": -2.15, "asymmetry": 0.34}, "O1": {"Vzz_1e21_V_per_m2": 8.66, "asymmetry": 0.45, "isotope": "17O", "quadrupole_coupling_size_MHz": 5.36, "highest_NQR_line_MHz": 1.55}, "O2": {"Vzz_1e21_V_per_m2": 8.46, "asymmetry": 0.46, "isotope": "17O", "quadrupole_coupling_size_MHz": 5.24, "highest_NQR_line_MHz": 1.51}}}, "structure": {"cell": {"a": 6.372, "b": 5.358, "c": 7.234}, "sites": [["Zn", "2a", 0, 0, 0], ["H", "4j", 0.0736, 0.5, 0.2624], ["H", "4k", 0.25, 0.2074, 0.5], ["P", "2e", 0.25, 0, 0.6196], ["P", "2f", 0.25, 0.5, 0.1456], ["O", "4i", 0.0461, 0, 0.7271], ["O", "4k", 0.25, 0.2612, 0.0318]], "relaxed_in": "r²SCAN+rVV10", "starting_structure": "a calculated one from the Materials Project"}, "ground_state": {"method": "r²SCAN+rVV10", "program": "dft", "energy_above_hull_meV_per_atom": 47, "magnetic_order": "none"}, "notes_on_the_results": {"notes": ["Where the asymmetry is near 1, Vzz's sign and axis say little."]}, "run_times": {"this_property": ["r²SCAN+rVV10 single point with electric field gradients (22 atoms, 160 k-points): 8 s on 16 vCPUs (AMD EPYC)."]}}